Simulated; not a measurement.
{"formula": "TbAsSe", "space_group": "Pnma", "property": "plasma frequency and Fermi velocity", "method": {"name": "r²SCAN", "program": "Our DFT code and BoltzTraP2 26.3.1", "known_error": "In our tests on 28 metals, its plasma frequencies missed the measured ones by 13% in the median and were mostly too high, most of all in the magnets Fe and FeSn, at 1.7 and 2.6 times the measured."}, "notes": ["The remaining notes are on the crystal's structure and ground state.", "Tb is calculated as trivalent, with its 4f electrons held in the core, so their moment and levels are left out. Its PAW file is pslibrary's, regenerated with an added f projector that was set by agreement with VASP."], "caution": "Some of these results are doubtful; see the notes after them.", "values": {"plasma_frequency_eV": null, "rms_fermi_velocity_1e5_m_per_s": null, "resistivity_times_mean_free_path_1e-16_ohm_m2": null}, "structure": {"cell": {"a": 17.548, "b": 3.9, "c": 3.949}, "sites": [["Tb", "4c", 0.1397, 0.25, 0.2331], ["As", "4c", 0.0019, 0.25, 0.7105], ["Se", "4c", 0.3126, 0.25, 0.2355]], "relaxed_in": "r²SCAN", "starting_structure": "a calculated one from the Materials Project"}, "ground_state": {"method": "r²SCAN", "program": "our DFT code", "energy_above_hull_meV_per_atom": 0, "magnetic_order_without_4f_moments": "none"}, "notes_on_the_results": {"notes": ["The sums over the Fermi surface are at 300 K, without spin–orbit coupling. The plasma frequency is Drude's, unscreened. All electrons are taken to have one mean free path λ, which isn't calculated. Correlations that make electrons heavier are left out. The figures below failed a check, so they are only a guide, and aren't given as values.", "The plasma frequency is 0.66 eV along b, 0.38 along c and 0.15 along a, with a root mean square of 0.45. The root-mean-square velocity is 5.79 × 10⁵ m/s. On their own k-mesh, these sums have 0.005 states per eV and atom at the Fermi level.", "The resistivity times λ is 821 × 10⁻¹⁶ Ω m² along b, 1800 along c and 11000 along a, with a harmonic mean of 1600. A product of over 999 isn't given as a value, since it is only rough, and the k-mesh's noise can make it far too low.", "With under 0.02 states per eV and atom at the Fermi level the sums are unsure, since the k-meshes may miss or misjudge such small pockets of carriers. The valence and conduction bands overlap by next to nothing, if at all, so the number of carriers depends strongly on the temperature.", "These figures aren't settled: between the two densest k-meshes that were used, the lowest, the middle and the highest plasma frequency differ by 0.04, 0.04 and 0.10 eV, and their root mean square by 15%.", "A plasma frequency under 0.2 eV may be mostly the k-mesh's noise.", "These figures fail our check of the slopes at some points, where the interpolated ones are about 15% too shallow.", "The remaining notes are on the crystal's structure and ground state.", "The ground state's bands, in r²SCAN, touch or overlap only slightly, and that functional can close a real gap."]}, "run_times": {"this_property": ["Our DFT code, r²SCAN single point with band energies, 26 runs (12 atoms, 80 k-points): from 10 s (bands at 70 k-points) to 91 s (bands at 1,326 k-points) on 16 vCPUs (AMD EPYC), summing to 20 min.", "BoltzTraP2, band interpolation and Boltzmann transport, 5 runs (12 atoms, 6 bands): from 4 s (70 irreducible k-points) to 42 s (2,452 irreducible k-points) on 4 vCPUs (AMD EPYC), summing to 65 s.", "BoltzTraP2, band interpolation and Boltzmann transport, 2 runs (12 atoms, 6 bands): 3.6 min (6,630 irreducible k-points) and 16 min (13,237 irreducible k-points) on 32 vCPUs (AMD EPYC).", "Together these used 16 vCPU-hours."]}}